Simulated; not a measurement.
{"material": "amorphous Mg₀.₆Hf₀.₄O₁.₄ on SiGe", "family": "amorphous insulators on silicon, germanium and other cubic channels", "design": {"channel": "SiGe", "host": "Mg", "guest": "Hf", "share": 0.4, "nitrogen": 0}, "what": "one periodic stack of amorphous Mg₀.₆Hf₀.₄O₁.₄ and SiGe(001), with two interfaces", "formula": "Hf22Mg33Ge44O93Si44", "method": "A stack is periodic, with two abrupt interfaces on SiGe(001), and has no native oxide, interlayer, hydrogen or fixed charge. The insulator has just enough extra anions to take the electrons of the faces' cut bonds. The channel is an unstrained, ordered cell of eight atoms, and not a random alloy. The insulator was melted and quenched between the faces by the learned potential PET-MAD, with every mass set to 25 u, under restraints that keep the channel whole, its back bonds free of anions, the anions apart and the film unpolarised. Then r²SCAN relaxed it for up to about eight steps at one k-point, with the channel's inner planes held, and lined up the two sides by the potentials at their atoms. The insulator's edges are medians over 6 cells of the glass alone, which PET-MAD quenched and r²SCAN relaxed. They are from PBE0 with 1/ε∞ of exact exchange, in one snapshot of PET-MAD's zero-point and 300 K vibrations. The channel's edges are HSE06's at r²SCAN's lattice, with the valence edge raised as spin–orbit coupling raises r²SCAN's. The code is our DFT code, but for the channel's lattice and spin–orbit shift and the glass's ε∞, which are VASP's.", "check_against_measurements": {"summary": "This method failed its check, against internal photoemission from one group on 12 channels and photoemission from seven groups on silicon. Between channels, a change in the insulator's conduction edge over the channel's valence edge was 0.68 eV off (root mean square), where 0.5 was allowed and predicting no change gives 0.70. A change of insulator was 0.69 eV off for electrons, against 0.64, and 0.87 for holes, against 0.92. Without silica, both were about twice as far off as predicting no change. Against internal photoemission, the conduction edges of insulators other than silica lay 0.5 eV too low on silicon, on average, and 0.5 eV too high on germanium. Barriers for holes were 0.7 eV too high on average, and Al₂O₃'s and HfO₂'s on silicon 0.9 to 2.3 eV too high. Nine of the alloy channels weren't compared, SiGe among them. The channel's gap, which the barrier for electrons subtracts, is unchecked, as are the density, the permittivity and the bonds.", "properties": {}}, "caveats": ["The potential feels no long-range field, and it sets where the ions near the interface end up, and so the interface's dipole. Melting eight pairs again in r²SCAN moved their mean barriers by up to 0.7 eV, and the standard errors leave that out.", "A stack has a gap if r²SCAN gives it over 0.3 eV at its one k-point. The others are averaged in, and the mean is unsound if they are the majority.", "By our own rule, a cell is partly crystallised if its cations' strongest Bragg peak is over half a perfect crystal's. Glassy ones have 0.15 to 0.4 of it, and some lie between.", "The hybrid's gaps of these glasses can miss those of real films by about 2 eV either way. Silica's is 9.9 eV against a measured 8.9 (Afanas'ev and Stesmans, 2000)."], "this_stack": {"electron_barrier_ev": 2.15, "hole_barrier_ev": 3.184, "r2scan_gap_at_one_k_point_ev": 1.178}, "mean_of_all_stacks": {"electron_barrier_ev": 1.997, "hole_barrier_ev": 3.338, "percent_with_a_gap": 100.0}, "partly_crystallised": false, "strongest_bragg_peak_of_the_cations": 0.245, "mean_atom_of_the_channel_faces": {"bonds_to_insulator_anions": 2.062, "bonds_to_insulator_cations": 0.25, "bonds_along_the_face": 0.0, "share_with_under_four_bonds": 0.0}, "largest_force_left_ev_angstrom": 0.094, "quench_ps": 13.8, "structure_from_learned_potential": {"lattice_angstrom": [[11.106, 0.0, 0.0], [0.0, 11.106, 0.0], [0.0, 0.0, 31.164]], "sites_fractional": [["Si", 0.9796, 0.9664, 0.4442], ["Ge", 0.2785, 0.2786, 0.4444], ["Si", 0.9821, 0.4779, 0.4477], ["Ge", 0.2706, 0.7708, 0.4468], ["Si", 0.4873, 0.9745, 0.4477], ["Ge", 0.782, 0.2593, 0.4445], ["Si", 0.5057, 0.4766, 0.4486], ["Ge", 0.751, 0.7692, 0.4417], ["Si", 0.1271, 0.384, 0.4019], ["Ge", 0.388, 0.1244, 0.4038], ["Si", 0.1254, 0.8711, 0.4007], ["Ge", 0.3911, 0.6218, 0.4058], ["Si", 0.6304, 0.3689, 0.4015], ["Ge", 0.8945, 0.1218, 0.3999], ["Si", 0.6151, 0.8788, 0.3977], ["Ge", 0.8772, 0.62, 0.4031], ["Si", 0.0109, 0.2537, 0.3565], ["Ge", 0.2487, 0.0049, 0.3582], ["Si", 0.0024, 0.7459, 0.3574], ["Ge", 0.252, 0.5086, 0.3581], ["Si", 0.5063, 0.2478, 0.3571], ["Ge", 0.7492, 0.0059, 0.3568], ["Si", 0.501, 0.747, 0.3562], ["Ge", 0.7473, 0.5009, 0.357], ["Si", 0.1223, 0.125, 0.3118], ["Ge", 0.3778, 0.375, 0.3118], ["Si", 0.1223, 0.625, 0.3118], ["Ge", 0.3778, 0.875, 0.3118], ["Si", 0.6223, 0.125, 0.3118], ["Ge", 0.8778, 0.375, 0.3118], ["Si", 0.6223, 0.625, 0.3118], ["Ge", 0.8778, 0.875, 0.3118], ["Si", 0.0027, 0.0, 0.2673], ["Ge", 0.2472, 0.25, 0.2673], ["Si", 0.0027, 0.5, 0.2673], ["Ge", 0.2472, 0.75, 0.2673], ["Si", 0.5027, 0.0, 0.2673], ["Ge", 0.7472, 0.25, 0.2673], ["Si", 0.5027, 0.5, 0.2673], ["Ge", 0.7472, 0.75, 0.2673], ["Si", 0.1223, 0.375, 0.2227], ["Ge", 0.3778, 0.125, 0.2227], ["Si", 0.1223, 0.875, 0.2227], ["Ge", 0.3778, 0.625, 0.2227], ["Si", 0.6223, 0.375, 0.2227], ["Ge", 0.8778, 0.125, 0.2227], ["Si", 0.6223, 0.875, 0.2227], ["Ge", 0.8778, 0.625, 0.2227], ["Si", 0.0027, 0.25, 0.1782], ["Ge", 0.2472, 0.0, 0.1782], ["Si", 0.0027, 0.75, 0.1782], ["Ge", 0.2472, 0.5, 0.1782], ["Si", 0.5027, 0.25, 0.1782], ["Ge", 0.7472, 0.0, 0.1782], ["Si", 0.5027, 0.75, 0.1782], ["Ge", 0.7472, 0.5, 0.1782], ["Si", 0.1223, 0.125, 0.1336], ["Ge", 0.3778, 0.375, 0.1336], ["Si", 0.1223, 0.625, 0.1336], ["Ge", 0.3778, 0.875, 0.1336], ["Si", 0.6223, 0.125, 0.1336], ["Ge", 0.8778, 0.375, 0.1336], ["Si", 0.6223, 0.625, 0.1336], ["Ge", 0.8778, 0.875, 0.1336], ["Si", 0.0028, 0.0014, 0.0872], ["Ge", 0.2475, 0.252, 0.0872], ["Si", 0.0023, 0.4954, 0.089], ["Ge", 0.2509, 0.748, 0.0887], ["Si", 0.5058, 0.9945, 0.0866], ["Ge", 0.7579, 0.2442, 0.0886], ["Si", 0.4992, 0.5012, 0.0894], ["Ge", 0.7487, 0.7505, 0.0876], ["Si", 0.1103, 0.3689, 0.0415], ["Ge", 0.3782, 0.1209, 0.0433], ["Si", 0.1184, 0.865, 0.0445], ["Ge", 0.3838, 0.6297, 0.0423], ["Si", 0.6248, 0.3727, 0.0496], ["Ge", 0.8975, 0.1373, 0.0389], ["Si", 0.6359, 0.8769, 0.039], ["Ge", 0.8761, 0.6176, 0.0444], ["Si", 0.0575, 0.215, 0.9834], ["Ge", 0.2321, 0.9977, 0.9964], ["Si", 0.0007, 0.7362, 0.0007], ["Ge", 0.2176, 0.5311, 0.0026], ["Si", 0.5391, 0.2293, 0.0052], ["Ge", 0.7537, 0.0268, 0.9909], ["Si", 0.5282, 0.7339, 0.9969], ["Ge", 0.7234, 0.5079, 0.0001], ["O", 0.8532, 0.1664, 0.6711], ["Hf", 0.4196, 0.3384, 0.8433], ["Mg", 0.426, 0.7505, 0.7557], ["O", 0.3201, 0.9909, 0.8595], ["Hf", 0.9612, 0.3887, 0.5442], ["Mg", 0.4095, 0.4237, 0.9316], ["Hf", 0.637, 0.7754, 0.667], ["O", 0.1179, 0.4603, 0.5626], ["O", 0.5085, 0.8348, 0.7082], ["O", 0.5177, 0.1214, 0.7589], ["O", 0.0786, 0.0623, 0.9772], ["O", 0.2901, 0.6642, 0.788], ["Mg", 0.0011, 0.229, 0.6431], ["O", 0.5389, 0.6594, 0.6311], ["O", 0.6965, 0.7526, 0.4947], ["O", 0.4001, 0.3804, 0.4663], ["Hf", 0.1881, 0.1798, 0.553], ["Hf", 0.7525, 0.3121, 0.693], ["Mg", 0.7195, 0.0763, 0.8833], ["O", 0.3352, 0.2901, 0.5671], ["O", 0.5585, 0.9771, 0.8702], ["Mg", 0.1538, 0.8829, 0.8588], ["Hf", 0.5925, 0.9666, 0.7409], ["Mg", 0.8658, 0.494, 0.6344], ["O", 0.3165, 0.2008, 0.8141], ["O", 0.6977, 0.4468, 0.6422], ["Hf", 0.927, 0.7727, 0.6075], ["Hf", 0.8523, 0.6032, 0.8212], ["Hf", 0.9694, 0.1526, 0.8497], ["Mg", 0.8883, 0.7373, 0.9029], ["O", 0.0769, 0.2393, 0.7055], ["O", 0.0192, 0.5325, 0.4936], ["O", 0.1012, 0.2829, 0.8678], ["O", 0.6504, 0.2082, 0.6353], ["O", 0.3057, 0.3252, 0.7296], ["O", 0.8937, 0.3679, 0.4654], ["Hf", 0.892, 0.8892, 0.7952], ["O", 0.4245, 0.4022, 0.635], ["O", 0.4884, 0.8098, 0.5521], ["O", 0.4316, 0.4575, 0.7938], ["O", 0.4888, 0.0742, 0.5734], ["O", 0.1962, 0.25, 0.9686], ["Hf", 0.4543, 0.0653, 0.8209], ["Mg", 0.1511, 0.6507, 0.9143], ["O", 0.8065, 0.0107, 0.9365], ["O", 0.3733, 0.8911, 0.4643], ["O", 0.5851, 0.3693, 0.7135], ["O", 0.6125, 0.6232, 0.9735], ["O", 0.0153, 0.0005, 0.493], ["Mg", 0.7745, 0.334, 0.8056], ["O", 0.46, 0.8087, 0.9602], ["O", 0.8181, 0.7392, 0.6697], ["O", 0.8618, 0.8827, 0.4505], ["Mg", 0.7177, 0.3498, 0.5895], ["Mg", 0.4162, 0.6803, 0.5855], ["Hf", 0.4199, 0.875, 0.9019], ["O", 0.9896, 0.6034, 0.6223], ["Mg", 0.6162, 0.1399, 0.5308], ["Mg", 0.5787, 0.5341, 0.7627], ["O", 0.7716, 0.7316, 0.5728], ["O", 0.9084, 0.4193, 0.8366], ["O", 0.9771, 0.2858, 0.9474], ["Mg", 0.3492, 0.1808, 0.9504], ["O", 0.922, 0.9732, 0.7403], ["Mg", 0.8179, 0.6156, 0.7198], ["Hf", 0.538, 0.5083, 0.6683], ["Mg", 0.9206, 0.885, 0.6887], ["O", 0.7505, 0.4356, 0.9504], ["Mg", 0.1593, 0.3653, 0.9225], ["O", 0.1577, 0.2173, 0.6158], ["O", 0.1297, 0.4114, 0.7752], ["O", 0.8153, 0.2446, 0.8738], ["O", 0.4144, 0.5769, 0.7142], ["Hf", 0.096, 0.4496, 0.8371], ["O", 0.8824, 0.4515, 0.697], ["O", 0.5317, 0.6734, 0.7994], ["O", 0.3725, 0.5319, 0.5565], ["O", 0.5737, 0.5132, 0.4922], ["O", 0.6409, 0.8932, 0.6163], ["O", 0.645, 0.6196, 0.7089], ["O", 0.8029, 0.5763, 0.8881], ["Mg", 0.621, 0.813, 0.8293], ["O", 0.0323, 0.1664, 0.792], ["O", 0.0787, 0.0439, 0.882], ["O", 0.0532, 0.7982, 0.901], ["O", 0.1375, 0.5996, 0.7243], ["O", 0.2686, 0.4881, 0.8543], ["O", 0.2042, 0.7476, 0.4972], ["O", 0.7038, 0.8954, 0.7807], ["Hf", 0.7447, 0.0439, 0.6322], ["O", 0.8971, 0.706, 0.7661], ["Hf", 0.2686, 0.4486, 0.6001], ["O", 0.2353, 0.0097, 0.5467], ["O", 0.296, 0.7486, 0.8799], ["O", 0.0563, 0.7985, 0.6611], ["Mg", 0.2358, 0.261, 0.6727], ["O", 0.5509, 0.2199, 0.841], ["O", 0.0421, 0.4949, 0.9044], ["O", 0.7552, 0.1868, 0.4934], ["O", 0.334, 0.2777, 0.8979], ["O", 0.847, 0.0215, 0.8397], ["O", 0.1681, 0.445, 0.6595], ["O", 0.8, 0.467, 0.5491], ["Hf", 0.2911, 0.5002, 0.7502], ["Mg", 0.4584, 0.2433, 0.7191], ["Mg", 0.2254, 0.1461, 0.869], ["Mg", 0.9406, 0.1464, 0.7359], ["O", 0.0053, 0.2135, 0.5403], ["Mg", 0.8843, 0.0937, 0.5231], ["O", 0.3143, 0.0035, 0.9452], ["O", 0.629, 0.1336, 0.9814], ["O", 0.0353, 0.6147, 0.8265], ["O", 0.395, 0.173, 0.6654], ["O", 0.5785, 0.2983, 0.5579], ["Mg", 0.7093, 0.5966, 0.5252], ["O", 0.4694, 0.3014, 0.9678], ["O", 0.5296, 0.7325, 0.8798], ["O", 0.1113, 0.6503, 0.9803], ["Hf", 0.4724, 0.2158, 0.6101], ["O", 0.7364, 0.5021, 0.7872], ["O", 0.9041, 0.3394, 0.6054], ["O", 0.4647, 0.9085, 0.7886], ["O", 0.9137, 0.7983, 0.9656], ["Mg", 0.4027, 0.9588, 0.537], ["Mg", 0.1011, 0.7053, 0.7775], ["Mg", 0.1204, 0.628, 0.5335], ["O", 0.0684, 0.8599, 0.8051], ["Mg", 0.9909, 0.9522, 0.9322], ["Hf", 0.6582, 0.8607, 0.5522], ["Mg", 0.1239, 0.89, 0.5255], ["O", 0.2648, 0.6385, 0.6175], ["O", 0.7977, 0.2533, 0.751], ["Mg", 0.4567, 0.3994, 0.5304], ["O", 0.5478, 0.0104, 0.4933], ["O", 0.7473, 0.0302, 0.5596], ["O", 0.8038, 0.7699, 0.8448], ["Mg", 0.6298, 0.5922, 0.9069], ["O", 0.4964, 0.4866, 0.8817], ["O", 0.8978, 0.9494, 0.6265], ["O", 0.7027, 0.9635, 0.6888], ["Hf", 0.8799, 0.4013, 0.9059], ["Mg", 0.1793, 0.2383, 0.7664], ["O", 0.2628, 0.5035, 0.9478], ["Hf", 0.1334, 0.6381, 0.6597], ["O", 0.0394, 0.7733, 0.5593], ["Mg", 0.0534, 0.4179, 0.7143], ["Hf", 0.4007, 0.6257, 0.8427], ["O", 0.216, 0.2298, 0.4916]]}, "structure_after_r2scan": {"lattice_angstrom": [[11.106, 0.0, 0.0], [0.0, 11.106, 0.0], [0.0, 0.0, 31.164]], "sites_fractional": [["Si", 0.9728, 0.9692, 0.4445], ["Ge", 0.2742, 0.2775, 0.4442], ["Si", 0.9828, 0.4787, 0.4473], ["Ge", 0.2667, 0.7776, 0.4467], ["Si", 0.4869, 0.9747, 0.4474], ["Ge", 0.7758, 0.2666, 0.4449], ["Si", 0.4971, 0.4815, 0.4494], ["Ge", 0.747, 0.7703, 0.4412], ["Si", 0.1247, 0.3814, 0.4016], ["Ge", 0.3887, 0.1281, 0.4041], ["Si", 0.1219, 0.8754, 0.4012], ["Ge", 0.3861, 0.6267, 0.4065], ["Si", 0.6256, 0.3745, 0.4025], ["Ge", 0.8886, 0.1267, 0.401], ["Si", 0.6124, 0.877, 0.3972], ["Ge", 0.8763, 0.6225, 0.4042], ["Si", 0.0085, 0.2526, 0.3561], ["Ge", 0.2495, 0.0054, 0.3582], ["Si", 0.0021, 0.7473, 0.3574], ["Ge", 0.251, 0.5075, 0.358], ["Si", 0.5066, 0.2499, 0.3567], ["Ge", 0.7481, 0.0052, 0.3568], ["Si", 0.4989, 0.7462, 0.3555], ["Ge", 0.7477, 0.5013, 0.3572], ["Si", 0.1223, 0.125, 0.3118], ["Ge", 0.3778, 0.375, 0.3118], ["Si", 0.1223, 0.625, 0.3118], ["Ge", 0.3778, 0.875, 0.3118], ["Si", 0.6223, 0.125, 0.3118], ["Ge", 0.8778, 0.375, 0.3118], ["Si", 0.6223, 0.625, 0.3118], ["Ge", 0.8778, 0.875, 0.3118], ["Si", 0.0027, 0.0, 0.2673], ["Ge", 0.2472, 0.25, 0.2673], ["Si", 0.0027, 0.5, 0.2673], ["Ge", 0.2472, 0.75, 0.2673], ["Si", 0.5027, 0.0, 0.2673], ["Ge", 0.7472, 0.25, 0.2673], ["Si", 0.5027, 0.5, 0.2673], ["Ge", 0.7472, 0.75, 0.2673], ["Si", 0.1223, 0.375, 0.2227], ["Ge", 0.3778, 0.125, 0.2227], ["Si", 0.1223, 0.875, 0.2227], ["Ge", 0.3778, 0.625, 0.2227], ["Si", 0.6223, 0.375, 0.2227], ["Ge", 0.8778, 0.125, 0.2227], ["Si", 0.6223, 0.875, 0.2227], ["Ge", 0.8778, 0.625, 0.2227], ["Si", 0.0027, 0.25, 0.1782], ["Ge", 0.2472, 0.0, 0.1782], ["Si", 0.0027, 0.75, 0.1782], ["Ge", 0.2472, 0.5, 0.1782], ["Si", 0.5027, 0.25, 0.1782], ["Ge", 0.7472, 0.0, 0.1782], ["Si", 0.5027, 0.75, 0.1782], ["Ge", 0.7472, 0.5, 0.1782], ["Si", 0.1223, 0.125, 0.1336], ["Ge", 0.3778, 0.375, 0.1336], ["Si", 0.1223, 0.625, 0.1336], ["Ge", 0.3778, 0.875, 0.1336], ["Si", 0.6223, 0.125, 0.1336], ["Ge", 0.8778, 0.375, 0.1336], ["Si", 0.6223, 0.625, 0.1336], ["Ge", 0.8778, 0.875, 0.1336], ["Si", 0.0002, 0.0031, 0.0876], ["Ge", 0.2451, 0.2543, 0.0876], ["Si", 0.0004, 0.4957, 0.0893], ["Ge", 0.2494, 0.7487, 0.0889], ["Si", 0.5034, 0.9945, 0.0866], ["Ge", 0.7564, 0.2457, 0.0886], ["Si", 0.4967, 0.5021, 0.0898], ["Ge", 0.7471, 0.7507, 0.088], ["Si", 0.1076, 0.3692, 0.0417], ["Ge", 0.372, 0.1202, 0.0438], ["Si", 0.1136, 0.8642, 0.0454], ["Ge", 0.3799, 0.6282, 0.042], ["Si", 0.6187, 0.3711, 0.0502], ["Ge", 0.8921, 0.1346, 0.0384], ["Si", 0.6306, 0.8732, 0.0392], ["Ge", 0.871, 0.6155, 0.0448], ["Si", 0.0489, 0.2141, 0.986], ["Ge", 0.2248, 0.9965, 0.9977], ["Si", 0.9966, 0.7343, 0.0018], ["Ge", 0.2123, 0.5297, 0.0031], ["Si", 0.5311, 0.2285, 0.0057], ["Ge", 0.7459, 0.0221, 0.9931], ["Si", 0.5229, 0.7319, 0.9971], ["Ge", 0.7169, 0.5057, 0.0011], ["O", 0.837, 0.166, 0.6716], ["Hf", 0.4036, 0.3363, 0.8425], ["Mg", 0.411, 0.7494, 0.7551], ["O", 0.3081, 0.9894, 0.8603], ["Hf", 0.949, 0.3919, 0.5421], ["Mg", 0.3997, 0.4197, 0.9313], ["Hf", 0.6224, 0.7806, 0.6648], ["O", 0.0964, 0.4602, 0.5672], ["O", 0.4942, 0.8326, 0.7075], ["O", 0.5011, 0.1196, 0.758], ["O", 0.0723, 0.0593, 0.9792], ["O", 0.2746, 0.6612, 0.7881], ["Mg", 0.9848, 0.2244, 0.6422], ["O", 0.5261, 0.6618, 0.6291], ["O", 0.6882, 0.7562, 0.4938], ["O", 0.3906, 0.3852, 0.4661], ["Hf", 0.1754, 0.1789, 0.5529], ["Hf", 0.7387, 0.3134, 0.6931], ["Mg", 0.7108, 0.0675, 0.8845], ["O", 0.3164, 0.2975, 0.5676], ["O", 0.5467, 0.977, 0.8703], ["Mg", 0.1409, 0.8797, 0.8589], ["Hf", 0.5767, 0.9653, 0.74], ["Mg", 0.8552, 0.4865, 0.6316], ["O", 0.3008, 0.1986, 0.8144], ["O", 0.6856, 0.4469, 0.6413], ["Hf", 0.916, 0.7745, 0.6063], ["Hf", 0.834, 0.5961, 0.8211], ["Hf", 0.956, 0.1471, 0.8496], ["Mg", 0.8808, 0.7299, 0.9026], ["O", 0.0613, 0.2363, 0.7055], ["O", 0.0313, 0.5258, 0.493], ["O", 0.0858, 0.2793, 0.8686], ["O", 0.6352, 0.2097, 0.6325], ["O", 0.2913, 0.322, 0.7295], ["O", 0.8869, 0.3762, 0.4664], ["Hf", 0.8766, 0.883, 0.7944], ["O", 0.4157, 0.4102, 0.6311], ["O", 0.4744, 0.8127, 0.5514], ["O", 0.4139, 0.4573, 0.7939], ["O", 0.4711, 0.0822, 0.5694], ["O", 0.1885, 0.2465, 0.9698], ["Hf", 0.4407, 0.0638, 0.8207], ["Mg", 0.143, 0.6456, 0.9142], ["O", 0.7963, 0.0055, 0.9385], ["O", 0.3681, 0.8992, 0.4648], ["O", 0.5706, 0.3712, 0.7127], ["O", 0.6082, 0.6214, 0.9741], ["O", 0.0043, 0.9993, 0.4943], ["Mg", 0.7521, 0.327, 0.8076], ["O", 0.4555, 0.8052, 0.9598], ["O", 0.8036, 0.7497, 0.6687], ["O", 0.8546, 0.8863, 0.4501], ["Mg", 0.7032, 0.3508, 0.5878], ["Mg", 0.3979, 0.6835, 0.5847], ["Hf", 0.4098, 0.8719, 0.9016], ["O", 0.9707, 0.6075, 0.6267], ["Mg", 0.6027, 0.1477, 0.5291], ["Mg", 0.5639, 0.5325, 0.7611], ["O", 0.7595, 0.7417, 0.5718], ["O", 0.8932, 0.4132, 0.8369], ["O", 0.9697, 0.2834, 0.9489], ["Mg", 0.3395, 0.1775, 0.9505], ["O", 0.9068, 0.9714, 0.7404], ["Mg", 0.8083, 0.6219, 0.7153], ["Hf", 0.5278, 0.512, 0.6668], ["Mg", 0.9086, 0.8932, 0.6866], ["O", 0.7481, 0.4286, 0.9533], ["Mg", 0.1476, 0.3608, 0.9233], ["O", 0.1424, 0.2127, 0.6159], ["O", 0.1161, 0.4092, 0.7753], ["O", 0.8036, 0.2366, 0.8755], ["O", 0.4027, 0.5737, 0.714], ["Hf", 0.0806, 0.4459, 0.8372], ["O", 0.8684, 0.4504, 0.6963], ["O", 0.5163, 0.6719, 0.7985], ["O", 0.328, 0.5448, 0.552], ["O", 0.5588, 0.5207, 0.4942], ["O", 0.6241, 0.8996, 0.6144], ["O", 0.6343, 0.6213, 0.7073], ["O", 0.7907, 0.5707, 0.8891], ["Mg", 0.6075, 0.8096, 0.8282], ["O", 0.0179, 0.163, 0.792], ["O", 0.0661, 0.0399, 0.8826], ["O", 0.0446, 0.7937, 0.9017], ["O", 0.1222, 0.5999, 0.7247], ["O", 0.2533, 0.4849, 0.855], ["O", 0.1999, 0.7533, 0.4969], ["O", 0.6885, 0.8959, 0.7803], ["Hf", 0.73, 0.0472, 0.6305], ["O", 0.8773, 0.7001, 0.7664], ["Hf", 0.2497, 0.4509, 0.6026], ["O", 0.2193, 0.0078, 0.5485], ["O", 0.2851, 0.7457, 0.8802], ["O", 0.0465, 0.8046, 0.6615], ["Mg", 0.219, 0.2551, 0.6729], ["O", 0.5369, 0.2212, 0.8394], ["O", 0.0304, 0.4916, 0.905], ["O", 0.7471, 0.1979, 0.4946], ["O", 0.3213, 0.2747, 0.8982], ["O", 0.8357, 0.0139, 0.8402], ["O", 0.1543, 0.4434, 0.6607], ["O", 0.7925, 0.4773, 0.5511], ["Hf", 0.2774, 0.4977, 0.7492], ["Mg", 0.4453, 0.2438, 0.7182], ["Mg", 0.2117, 0.1437, 0.8692], ["Mg", 0.9236, 0.1459, 0.7362], ["O", 0.9979, 0.2173, 0.5379], ["Mg", 0.8737, 0.0979, 0.5229], ["O", 0.3064, 0.9983, 0.9468], ["O", 0.6236, 0.1315, 0.9844], ["O", 0.0185, 0.6103, 0.827], ["O", 0.3817, 0.1796, 0.6635], ["O", 0.5605, 0.308, 0.556], ["Mg", 0.6989, 0.6042, 0.5263], ["O", 0.4632, 0.297, 0.967], ["O", 0.5181, 0.731, 0.8788], ["O", 0.1073, 0.6493, 0.9813], ["Hf", 0.4577, 0.2216, 0.6079], ["O", 0.7107, 0.4945, 0.7919], ["O", 0.8873, 0.3308, 0.6032], ["O", 0.4491, 0.9071, 0.7884], ["O", 0.9089, 0.7952, 0.9668], ["Mg", 0.3856, 0.96, 0.5357], ["Mg", 0.0887, 0.7012, 0.7789], ["Mg", 0.1401, 0.6184, 0.5334], ["O", 0.0531, 0.8562, 0.8055], ["Mg", 0.9823, 0.9484, 0.9334], ["Hf", 0.6425, 0.8698, 0.5498], ["Mg", 0.1106, 0.8858, 0.5265], ["O", 0.2553, 0.6381, 0.6215], ["O", 0.7817, 0.2541, 0.7512], ["Mg", 0.432, 0.4105, 0.5307], ["O", 0.5529, 0.0049, 0.4928], ["O", 0.7336, 0.0377, 0.5589], ["O", 0.7889, 0.7638, 0.8449], ["Mg", 0.6169, 0.5938, 0.9054], ["O", 0.4837, 0.485, 0.8813], ["O", 0.8853, 0.9535, 0.6245], ["O", 0.6844, 0.9674, 0.6876], ["Hf", 0.8703, 0.3949, 0.9069], ["Mg", 0.164, 0.2357, 0.7661], ["O", 0.2537, 0.4999, 0.9482], ["Hf", 0.118, 0.6435, 0.6612], ["O", 0.0369, 0.7626, 0.5609], ["Mg", 0.0383, 0.4157, 0.7139], ["Hf", 0.3874, 0.6226, 0.8419], ["O", 0.2189, 0.2219, 0.4917]]}, "definitions": "The barrier for holes is the channel's valence edge less the insulator's, and that for electrons is the insulator's conduction edge less the channel's. By our own rule, the glass's valence edge passes over one filled level for every 20 anions, which in oxides usually puts it 0.2 to 0.7 eV under the highest, and with nitrogen can put it further. Its conduction edge passes over up to as many empty levels that are spread over fewer than ten atoms.", "run_times": ["r²SCAN and HSE06 on the channel's crystal in our DFT code (8 atoms): 40 s on 16 vCPUs (AMD EPYC).", "melt, quench and vibrations of the glass with PET-MAD, 6 runs (113 atoms): 3,678 to 3,972 s each on 4 vCPUs (AMD EPYC).", "r²SCAN relaxation of the glass in our DFT code, 6 runs (113 atoms): 161 to 482 s each on 16 vCPUs (AMD EPYC, Intel Xeon).", "levels of the glass in our DFT code, once with HSE06 and twice with dielectric-dependent PBE0, 6 runs (113 atoms): 420 to 601 s each on 16 vCPUs (AMD EPYC).", "melt and quench of the insulator on the channel with PET-MAD, 10 runs (236 atoms): 1,159 to 1,449 s each on 16 vCPUs (AMD EPYC).", "r²SCAN relaxation of the stack in our DFT code, 10 runs (236 atoms): 202 to 686 s each on 16 vCPUs (AMD EPYC, Intel Xeon)."]}